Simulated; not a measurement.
{"formula": "Li4CrNbW2O12", "space_group": "P1", "property": "magnetic ground state among collinear orders", "method": {"name": "r²SCAN+U (U = 1 eV on Cr and 3 eV on W)", "program": "dft", "known_error": "On oxides and halides with a U in our tests, it told rightly whether a magnet has a net moment or is an antiferromagnet in 158 of 184, missed measured ordered moments by 0.3 μB on average, and gave an order to 10 of 11 that really have none. Its competing phases and elements may have used any of our builds. Put on one zero, their energies agreed within 0.13 meV per atom in nine of ten, but about one magnetic run in fifty ended in another state."}, "notes": ["The moments are spins alone, and a site's is that within a sphere whose radius is about 0.4 of its atom's shortest bond.", "The values with spin–orbit coupling rest on a further run, with no atom moved and the spins started along c. All the others leave it out.", "In our tests on oxides, the gap in r²SCAN with a U missed measured ones by 0.5 eV on average, and was about as often too wide as too narrow."], "caution": "Some of these results are doubtful; see the notes after them.", "structure": {"cell": {"a": 5.072, "b": 5.401, "c": 7.407, "alpha": 94.66, "beta": 90.03, "gamma": 90.26}, "sites": [["Li", "1a", 0, 0, 0], ["Li", "1a", 0.0079, -0.009, 0.4712], ["Li", "1a", 0.4985, 0.5322, 0.994], ["Li", "1a", 0.5053, 0.6504, 0.3998], ["Cr", "1a", 0.0044, 0.5917, 0.1905], ["Nb", "1a", 0.5049, 0.0666, 0.7119], ["W", "1a", 0.5131, 0.1026, 0.2098], ["W", "1a", 0.9963, 0.5601, 0.6902], ["O", "1a", 0.1202, 0.6039, 0.9289], ["O", "1a", 0.1801, 0.2804, 0.6241], ["O", "1a", 0.2072, 0.9051, 0.2481], ["O", "1a", 0.3085, 0.7833, 0.6231], ["O", "1a", 0.3218, 0.4011, 0.2429], ["O", "1a", 0.371, 0.0994, 0.9455], ["O", "1a", 0.6313, 0.0958, 0.4444], ["O", "1a", 0.6848, 0.4164, 0.7546], ["O", "1a", 0.6939, 0.7988, 0.134], ["O", "1a", 0.8011, 0.2832, 0.1267], ["O", "1a", 0.8234, 0.9094, 0.7531], ["O", "1a", 0.8867, 0.6125, 0.4502]], "relaxed_in": "r²SCAN+U (U = 1 eV on Cr and 3 eV on W)", "starting_structure": "a calculated one from the Alexandria database"}, "values": {"magnetic_order": "antiferromagnetic", "kind_of_order_is_decided_in_this_method": true, "net_moment_μB_per_formula_unit": 0.0, "site_moments_μB": {"Cr": [2.39, -2.39]}, "with_spin_orbit": {"sizes_of_spin_moments_μB": {"Cr": 2.39}}, "without_it_on_the_same_k_points": {"sizes_of_spin_moments_μB": {"Cr": 2.39}}, "list_of_orders": [{"order": "the ground state's order (spins opposed in all of the Cr–Cr pairs at 5.07 Å, all at 5.40 Å, half at 7.40 Å and none at 7.43 Å)", "energy_meV_per_magnetic_atom": -3.7}, {"order": "spins opposed in all of the Cr–Cr pairs at 5.07 Å, all at 5.40 Å, none at 7.40 Å and none at 7.43 Å", "energy_meV_per_magnetic_atom": -3.5}, {"order": "spins opposed in none of the Cr–Cr pairs at 5.07 Å, all at 5.40 Å, half at 7.40 Å and all at 7.43 Å", "energy_meV_per_magnetic_atom": -3.1}, {"order": "spins opposed in none of the Cr–Cr pairs at 5.07 Å, all at 5.40 Å, all at 7.40 Å and all at 7.43 Å", "energy_meV_per_magnetic_atom": -3.0}, {"order": "parallel spins", "energy_meV_per_magnetic_atom": 0}]}, "ground_state": {"method": "r²SCAN+U", "program": "dft", "energy_above_hull_meV_per_atom": 27}, "notes_on_the_results": {"notes": ["By their coarse meshes of k-points, the list's energies can be several meV off.", "Spins are opposed in all of the Cr–Cr pairs at 5.07 Å and in all at 5.40 Å. The spins form alternating (1 −1 1) layers, 3.4 Å apart.", "This is the lowest state found from nine collinear starts. The list's distances and energies, per Cr, are from rougher runs with fewer k-points, on the structure relaxed from parallel spins. With the full k-points, and relaxed only where that promised a gain, this state lies 3.7 meV per Cr below parallel spins. Relaxing this order promised next to no gain, so its structure is the one to which the parallel start relaxed. The list leaves out further states, from −2.6 up."]}}